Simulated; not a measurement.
{"series": "Loss of SiMe3 from B(SiMe3)Z2 as a radical, in the gas", "what_changes": "the ligand Z, which stays", "about": "These values are gathered from the members' own records, and the series may have further members that aren't given here. A pair of members is compared in the methods that have both. The methods disagree on it if two put it in opposite orders, each by more than any stated margin, and it's otherwise too close to tell if one is within that margin. Signs are counted likewise. A percentage is null where the mean size is within the margin. Agreement between methods doesn't show that they're right.", "quantities": [{"quantity": "the reaction's enthalpy at 298 K, in kJ/mol", "methods_and_checks": ["Single points, in Gaussian bases, on PBE0-D3(BJ) structures, with shared vibrational and spin–orbit terms. CCSD(T) is in a triple-zeta basis, with MP2's correction to quadruple zeta. A member may never have been made. The check that follows covers only the members that are marked as within it. On 36 measured main-group bond enthalpies (nearly all to H, halogens or alkyls, and none of them to Ga or In), ωB97M-V is off by a mean of 10 kJ/mol (3.1%), and passes the marks that were set beforehand."], "members": [{"member": "BH2(SiMe3) (Z = H)", "ωB97M-V": 371.2, "PBE0-D3(BJ)": 350.7, "r²SCAN-D4": 336.6, "ωB97M(2)": 363.9, "CCSD(T)": 360.5}, {"member": "BMe2(SiMe3) (Z = Me)", "ωB97M-V": 361.3, "PBE0-D3(BJ)": 337.8, "r²SCAN-D4": 321.8, "ωB97M(2)": 355.9, "CCSD(T)": 353.9}, {"member": "B(SiMe3)3 (Z = SiMe3, trimethylsilyl)", "ωB97M-V": 355.7, "PBE0-D3(BJ)": 338.5, "r²SCAN-D4": 321.6, "ωB97M(2)": 351.1, "CCSD(T)": 347.6}, {"member": "B(SiMe3)Cl2 (Z = Cl)", "ωB97M-V": 383.0, "PBE0-D3(BJ)": 357.9, "r²SCAN-D4": 340.5, "ωB97M(2)": 376.7, "CCSD(T)": 372.3}], "agreement": {"margin": 4.0, "all methods": {"on_each_member's_sign": {"agree": 4, "disagree": 0}, "on_each_pair's_order": {"agree": 4, "disagree": 0, "too_close_to_tell": 2}}, "PBE0-D3(BJ) against ωB97M-V": {"on_each_member's_sign": {"agree": 4, "disagree": 0}, "on_each_pair's_order": {"agree": 5, "disagree": 0, "too_close_to_tell": 1}, "mean_difference": -21.6, "mean_absolute_difference_as_percent_of_the_mean_size": 5.9, "mean_absolute_difference_in_changes_between_members_as_percent_of_their_mean_size": 29.1}, "r²SCAN-D4 against ωB97M-V": {"on_each_member's_sign": {"agree": 4, "disagree": 0}, "on_each_pair's_order": {"agree": 4, "disagree": 0, "too_close_to_tell": 2}, "mean_difference": -37.7, "mean_absolute_difference_as_percent_of_the_mean_size": 10.2, "mean_absolute_difference_in_changes_between_members_as_percent_of_their_mean_size": 32.8}, "ωB97M(2) against ωB97M-V": {"on_each_member's_sign": {"agree": 4, "disagree": 0}, "on_each_pair's_order": {"agree": 6, "disagree": 0}, "mean_difference": -5.9, "mean_absolute_difference_as_percent_of_the_mean_size": 1.6, "mean_absolute_difference_in_changes_between_members_as_percent_of_their_mean_size": 9.8}, "CCSD(T) against ωB97M-V": {"on_each_member's_sign": {"agree": 4, "disagree": 0}, "on_each_pair's_order": {"agree": 6, "disagree": 0}, "mean_difference": -9.22, "mean_absolute_difference_as_percent_of_the_mean_size": 2.5, "mean_absolute_difference_in_changes_between_members_as_percent_of_their_mean_size": 13.6}}}, {"quantity": "the length of the bond that breaks, in Å", "methods_and_checks": ["Relaxed in PBE0-D3(BJ), in the DFT code. On 33 measured gas-phase bond lengths, PBE0-D3(BJ) is off by a mean of 0.009 Å (0.5%), and passes the marks that were set beforehand."], "members": [{"member": "BH2(SiMe3) (Z = H)", "PBE0-D3(BJ)": 2.014}, {"member": "BMe2(SiMe3) (Z = Me)", "PBE0-D3(BJ)": 2.033}, {"member": "B(SiMe3)3 (Z = SiMe3, trimethylsilyl)", "PBE0-D3(BJ)": 2.011}, {"member": "B(SiMe3)Cl2 (Z = Cl)", "PBE0-D3(BJ)": 2.026}]}]}